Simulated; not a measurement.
{"formula": "Hf8C4N", "space_group": "R-3m", "property": "orbital make-up of the electronic states", "method": {"name": "r²SCAN, with Löwdin's projections of the states", "program": "our DFT code", "known_error": "In our tests on 61 crystals, our DFT code and VASP agreed within 0.05 eV on a centre and 1 point on a share nine times in ten, but another choice of orbitals often changes a share by 10 to 60% of itself, and typically moves a centre by 0.1 eV, or by 0.3 for an early metal's d and 0.7 for a metal's p."}, "notes": ["Our DFT code projects the states on free atoms' orbitals, made orthogonal by Löwdin's method, and our own script averages over energy, so counts and shares are approximate.", "A shell's centre is the mean energy of the middle 80% of its filled states, over all its element's atoms, and its marks are the means around their 10% and 90% points. Its count includes its share of the bonds, so a formally empty shell has one too.", "What a shell has below the lowest energy that is counted, as in the 2s bands of N, O and F, is left out, so its count can be short.", "Energies are from the Fermi level, and states are counted down to −12 eV. A shell may have gaps between its marks, so its centre is a mean and needn't be a level. Weight in a distant band can pull a mark far out, and the centre too.", "Densities of states are of both spins, and are converged to about 5%, except beside narrow peaks and in dips. Those at the Fermi level are averaged over about 0.1 eV, so beside a steep edge they take in its tail.", "The rest of the states lies in shells that aren't named, such as most elements' outer s, or in no orbital, as between the atoms. Most metals' empty p shells aren't projected on, so their neighbours' counts and shares take in part of that weight.", "These states are calculated without spin–orbit coupling, which would split Hf 5d."], "values": {"filled_shells": {"Hf 5d": {"electrons_per_atom": 2.8, "centre_eV": -2.8, "lower_mark_eV": -7.3, "upper_mark_eV": -0.6}, "C 2p": {"electrons_per_atom": 3.3, "centre_eV": -3.63, "lower_mark_eV": -5.5, "upper_mark_eV": -2.2}, "N 2p": {"electrons_per_atom": 4.1, "centre_eV": -4.85, "lower_mark_eV": -6.1, "upper_mark_eV": -3.0}}, "states_at_the_fermi_level_per_eV_per_atom": 0.34, "mean_states_per_eV_per_atom_in_ranges_from_the_fermi_level": {"−1.5 to 0 eV": 0.45, "−0.3 to 0 eV": 0.26, "0 to 0.3 eV": 0.38, "0 to 1.5 eV": 0.39}, "shares_at_the_fermi_level_percent": {"Hf 5d": 85, "C 2p": 6, "N 2p": 1, "the rest": 7}, "states_at_the_fermi_level_per_eV_per_atom_of_its_element": {"Hf 5d": 0.48, "C 2p": 0.07, "N 2p": 0.041}}, "structure": {"cell": {"a": 6.535, "c": 15.81}, "sites": [["Hf", "6c", 0, 0, 0.2549], ["Hf", "18h", 0.163, 0.837, 0.5866], ["C", "3a", 0, 0, 0], ["C", "9e", 0.5, 0, 0], ["N", "3b", 0, 0, 0.5]], "relaxed_in": "r²SCAN", "starting_structure": "a calculated one from the Alexandria database"}, "ground_state": {"method": "r²SCAN", "program": "our DFT code", "energy_above_hull_meV_per_atom": 10, "magnetic_order": "none"}, "notes_on_the_results": {"notes": ["Within 1.5 eV of the Fermi level the density of states, per eV and atom and averaged over about 0.1 eV, is highest (0.79) at −1.40 eV. It stays above half of that from −1.93 to −0.43 eV, which reaches beyond those 1.5 eV. Within 1.5 eV of the Fermi level it is lowest (0.21) at −0.25 eV."]}, "run_times": {"this_property": ["Our DFT code, r²SCAN single point with density of states (13 atoms, 7×7×7 k-mesh, 13×13×13 k-mesh for the density of states): 42 s on 16 vCPUs (AMD EPYC)."]}}